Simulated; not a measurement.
{"material": "amorphous SiO₂/largely crystalline HfO₂ with an oxide layer of 75% B and 25% In", "family": "dipole layers between amorphous silica and largely crystalline hafnia", "design": {"dopant": "B", "codopant": "In", "share": 25}, "added_cations_1e14_per_cm2": {"B": 5.44, "In": 1.81}, "method": "Learned potentials made this structure. NEP89 quenched the two films, and PET-MAD relaxed them, and then, with every mass set to 25 u, melted the middle of the stack at 5000 K, held it at 3200 K for 4.5 ps, cooled it to 1400 K in 9 ps and then to 100 K, and relaxed it. r²SCAN at 500 eV (PAW, Γ point, dipole correction) then relaxed it for up to 12 steps, towards 0.12 eV/Å. Atoms tagged 0 stayed where the potentials put them, and those tagged 2 moved as one body. The undoped stacks' and crystalline oxides' values were calculated beforehand in the DFT code, with the same PAW files. A threshold shift is the vacuum step of a blank, which is the same stack with a layer of HfO₂, less this stack's.", "check_against_measurements": "This method missed its check: for six elements, differences between mean shifts were 0.32 V off, where 0.25 was allowed and predicting no change gives 0.44. That supports a large change's direction, and not its size. The other quantities are unchecked. No measured shift was compared for B. No measured shift was compared for In.", "limits": "There is no silicon channel, gate metal or fixed charge, and the layer was put at the interface by hand. The potentials have no explicit long-range electrostatics. PET-MAD's energies favour large dipoles more than r²SCAN's do, so it probably exaggerates differences between layers. The slab's free faces can set its gap. The melt's height is fixed by an assumed volume for each oxide, which the added thickness mostly repeats.", "note": "This is one small glass. Its step scatters from glass to glass by 0.6 to 1.2 V, depending on the layer, so only the mean of many is a prediction. A state's shares are as the DFT code divides it among the atoms, and another division would give other shares.", "zero_of_the_shifts": "The blank only adds HfO₂ to HfO₂, which should shift nothing, yet its vacuum step lies 0.26 ± 0.05 V from that of the stack with no layer, for an unknown cause. So the zero of these shifts is unsure by about that much, and those from the blank were mostly more negative than the measured ones. This layer's mean shift is negative from the blank and positive from the stack with no layer, so the calculation doesn't show which way it moves a threshold.", "threshold_shift_of_all_cells_V": {"mean": -0.153, "standard_error": 0.076, "cells": 126, "mean_from_the_stack_with_no_layer": 0.111}, "r2SCAN": {"vacuum_step_hafnia_less_silica_eV": -2.418, "slab_gap_eV": 2.671, "highest_filled_state_shares": {"O": 0.95, "Si": 0.03, "Hf": 0.0, "B": 0.0, "In": 0.02}, "lowest_empty_state_shares": {"O": 0.42, "Si": 0.0, "Hf": 0.56, "B": 0.01, "In": 0.01}, "threshold_shift_V": 0.825, "largest_force_left_eV_per_angstrom": 1.842, "dopants": {"B": {"effective_coordination_number": 2.99, "oxygen_bond_angstrom": 1.372, "share_of_its_oxygens_on_Si": 0.31, "share_of_its_oxygens_on_Hf": 0.44}, "In": {"effective_coordination_number": 3.71, "oxygen_bond_angstrom": 2.068, "share_of_its_oxygens_on_Si": 0.5, "share_of_its_oxygens_on_Hf": 0.25}}, "Si_O_Si_bridges": 44, "oxygens_on_one_Si": 9, "O_O_bonds": 0}, "structure_from_the_learned_potentials": {"cell_angstrom": [10.5, 10.5, 29.0], "elements": "O O O Si O O Si O O Si Si Si O O Si Si O Si O Si O Si Si Si O O Si O Si O O O Si Si O O Si O O Si O O Si O O O O O O O O O O Si O Si Si O O Si O O O O O O O O Si O O O O O O O Hf Hf Hf Hf Hf Hf O Hf O Hf O O O O Hf O Hf O O O Hf O O Hf O O O O O O Hf Hf O O O O Hf Hf O O O O O O O O O O Hf O O O O O Hf Hf Hf Hf O Hf O Hf O O O O O Hf O B B B In O O O O O O O B O B O O B O In", "tags": "10010000100000111011110111110010001010000100001011110011000110000111010121122221211111121222112222112211111121212121211121222121221122221212122111111111111111111111", "positions_angstrom": [[0.03, 2.765, 12.254], [1.394, 6.51, 7.596], [8.62, 4.161, 5.339], [9.947, 7.546, 11.246], [8.257, 10.079, 8.879], [5.277, 7.773, 5.811], [3.845, 8.242, 6.379], [9.301, 0.424, 6.777], [5.217, 8.454, 10.161], [4.896, 7.31, 9.089], [1.675, 0.043, 8.964], [8.517, 4.153, 8.467], [9.757, 8.275, 7.51], [2.667, 0.768, 7.927], [8.271, 10.122, 10.487], [7.055, 3.736, 10.72], [5.747, 4.529, 11.154], [6.628, 7.547, 6.665], [4.325, 6.042, 9.856], [2.724, 0.07, 11.949], [4.237, 2.168, 10.28], [5.587, 9.316, 11.445], [4.367, 3.67, 6.382], [5.638, 7.069, 13.403], [9.182, 0.87, 10.925], [9.389, 6.425, 12.321], [8.534, 6.192, 13.731], [0.735, 8.242, 11.964], [2.022, 5.938, 6.214], [6.277, 7.185, 8.231], [8.816, 8.7, 11.066], [3.202, 4.806, 6.247], [3.911, 0.792, 6.917], [8.727, 9.536, 7.428], [6.581, 2.613, 9.612], [3.847, 7.892, 7.982], [9.16, 1.976, 12.119], [3.892, 2.138, 5.959], [4.679, 3.568, 7.971], [0.535, 7.675, 8.317], [0.061, 2.708, 6.508], [6.954, 6.124, 13.398], [7.195, 4.681, 6.009], [7.486, 8.92, 6.597], [1.434, 8.998, 8.56], [0.747, 5.16, 5.497], [6.763, 10.341, 11.036], [3.81, 9.864, 6.136], [10.466, 7.094, 9.766], [7.907, 3.011, 11.9], [4.219, 10.038, 11.87], [2.86, 1.642, 12.374], [7.202, 4.192, 7.547], [10.064, 4.243, 6.158], [6.102, 8.482, 12.721], [4.162, 5.272, 11.37], [5.148, 2.332, 8.899], [7.341, 6.294, 5.948], [0.371, 0.977, 8.763], [4.295, 2.356, 11.917], [2.033, 0.026, 10.515], [2.702, 7.331, 5.624], [9.688, 4.899, 7.61], [8.979, 2.593, 8.583], [5.714, 4.137, 5.531], [2.468, 5.192, 11.226], [3.941, 3.828, 12.48], [8.144, 4.698, 9.928], [9.943, 1.676, 7.632], [4.472, 6.418, 12.512], [5.21, 1.019, 7.913], [4.661, 6.779, 17.842], [9.998, 0.89, 23.661], [5.0, 0.465, 14.758], [10.116, 9.778, 20.112], [1.249, 3.283, 21.645], [3.001, 4.701, 22.126], [1.249, 2.038, 23.233], [8.254, 7.283, 23.236], [7.853, 3.409, 15.615], [6.501, 4.702, 22.126], [8.157, 3.245, 19.431], [6.493, 2.316, 14.806], [8.214, 8.598, 19.574], [3.099, 7.262, 19.738], [2.851, 0.447, 18.04], [9.85, 7.325, 19.47], [8.26, 8.532, 21.654], [6.584, 4.838, 16.243], [1.25, 5.811, 21.846], [10.001, 9.947, 22.139], [1.252, 8.532, 21.653], [1.188, 3.039, 19.608], [1.265, 4.358, 18.061], [10.004, 8.579, 23.616], [3.0, 8.581, 23.609], [8.25, 2.036, 23.231], [2.998, 3.333, 23.601], [4.8, 1.256, 18.174], [6.258, 5.488, 17.986], [9.999, 3.332, 23.606], [4.749, 0.562, 21.842], [1.337, 6.934, 17.977], [6.149, 9.383, 17.502], [6.469, 9.728, 19.954], [3.028, 9.753, 19.848], [4.83, 8.454, 19.056], [3.003, 5.716, 18.46], [4.752, 5.815, 21.838], [7.604, 2.454, 17.639], [6.498, 3.332, 23.597], [2.91, 4.447, 20.055], [2.998, 9.949, 22.135], [6.786, 0.656, 18.247], [3.005, 6.138, 23.654], [6.515, 4.423, 19.853], [8.252, 0.559, 21.847], [10.012, 4.378, 19.996], [2.254, 1.69, 16.491], [3.637, 9.246, 17.411], [3.0, 0.892, 23.657], [9.133, 1.774, 15.586], [1.248, 0.56, 21.848], [4.747, 3.289, 21.643], [6.5, 9.95, 22.134], [6.621, 1.896, 19.884], [6.502, 6.139, 23.654], [0.143, 8.856, 14.215], [8.256, 3.283, 21.645], [8.252, 5.812, 21.842], [10.217, 5.676, 18.418], [4.744, 2.853, 19.542], [4.748, 2.038, 23.227], [4.753, 7.285, 23.233], [10.001, 6.137, 23.658], [10.002, 4.698, 22.131], [10.14, 1.684, 19.257], [1.252, 7.284, 23.237], [4.552, 4.248, 18.126], [6.503, 8.581, 23.606], [2.812, 1.928, 19.503], [4.751, 8.537, 21.65], [6.498, 0.892, 23.655], [1.353, 8.451, 19.478], [1.931, 9.856, 13.152], [9.343, 8.767, 14.644], [8.968, 0.756, 14.723], [2.061, 2.525, 15.542], [1.725, 3.77, 12.461], [0.858, 10.22, 18.273], [8.754, 9.91, 15.13], [5.492, 1.718, 12.769], [8.887, 4.823, 14.54], [6.833, 7.257, 19.068], [8.738, 7.535, 14.697], [8.745, 10.3, 18.395], [0.905, 8.956, 13.1], [5.116, 7.412, 14.898], [10.087, 0.218, 18.95], [8.86, 0.979, 13.382], [1.885, 3.386, 14.663], [5.665, 1.469, 14.128], [8.448, 4.907, 18.034], [5.076, 9.208, 15.714]]}, "structure_after_r2SCAN": {"cell_angstrom": [10.5, 10.5, 29.0], "elements": "O O O Si O O Si O O Si Si Si O O Si Si O Si O Si O Si Si Si O O Si O Si O O O Si Si O O Si O O Si O O Si O O O O O O O O O O Si O Si Si O O Si O O O O O O O O Si O O O O O O O Hf Hf Hf Hf Hf Hf O Hf O Hf O O O O Hf O Hf O O O Hf O O Hf O O O O O O Hf Hf O O O O Hf Hf O O O O O O O O O O Hf O O O O O Hf Hf Hf Hf O Hf O Hf O O O O O Hf O B B B In O O O O O O O B O B O O B O In", "tags": "10010000100000111011110111110010001010000100001011110011000110000111010121122221211111121222112222112211111121212121211121222121221122221212122111111111111111111111", "positions_angstrom": [[0.01, 3.07, 11.891], [1.394, 6.51, 7.596], [8.62, 4.161, 5.339], [10.031, 7.743, 11.186], [8.257, 10.079, 8.879], [5.277, 7.773, 5.811], [3.845, 8.242, 6.379], [9.301, 0.424, 6.777], [5.249, 8.42, 10.192], [4.896, 7.31, 9.089], [1.675, 0.043, 8.964], [8.517, 4.153, 8.467], [9.757, 8.275, 7.51], [2.667, 0.768, 7.927], [8.279, 10.233, 10.462], [6.962, 3.845, 10.782], [5.709, 4.676, 11.298], [6.628, 7.547, 6.665], [4.297, 6.052, 9.87], [2.778, 0.154, 11.92], [4.108, 2.144, 10.149], [5.611, 9.437, 11.357], [4.367, 3.67, 6.382], [5.884, 7.27, 13.387], [9.142, 1.002, 10.902], [9.67, 6.505, 12.219], [8.759, 6.334, 13.577], [0.74, 8.518, 11.916], [2.022, 5.938, 6.214], [6.277, 7.185, 8.231], [8.818, 8.814, 11.09], [3.202, 4.806, 6.247], [3.911, 0.792, 6.917], [8.727, 9.536, 7.428], [6.508, 2.677, 9.71], [3.847, 7.892, 7.982], [9.194, 2.189, 12.006], [3.892, 2.138, 5.959], [4.679, 3.568, 7.971], [0.535, 7.675, 8.317], [0.061, 2.708, 6.508], [7.206, 6.352, 13.15], [7.195, 4.681, 6.009], [7.486, 8.92, 6.597], [1.434, 8.998, 8.56], [0.747, 5.16, 5.497], [6.758, 10.476, 10.937], [3.81, 9.864, 6.136], [10.479, 7.14, 9.766], [7.855, 3.134, 11.995], [4.294, 10.224, 11.753], [2.743, 1.711, 12.331], [7.202, 4.192, 7.547], [10.064, 4.243, 6.158], [6.189, 8.704, 12.678], [4.07, 5.572, 11.459], [5.148, 2.332, 8.899], [7.341, 6.294, 5.948], [0.371, 0.977, 8.763], [4.009, 2.53, 11.718], [2.039, 0.018, 10.511], [2.702, 7.331, 5.624], [9.688, 4.899, 7.61], [8.979, 2.593, 8.583], [5.714, 4.137, 5.531], [2.406, 6.168, 11.614], [3.491, 4.023, 11.917], [8.107, 4.705, 9.931], [9.943, 1.676, 7.632], [4.639, 6.525, 12.701], [5.21, 1.019, 7.913], [4.98, 7.698, 17.446], [10.345, 1.812, 23.103], [4.655, 0.89, 14.552], [10.51, 10.679, 19.582], [1.596, 4.205, 21.087], [3.348, 5.623, 21.568], [1.596, 2.96, 22.674], [8.601, 8.205, 22.678], [7.677, 3.831, 15.132], [6.848, 5.624, 21.567], [8.488, 4.19, 18.877], [6.062, 2.778, 14.762], [8.531, 9.466, 19.032], [3.396, 8.148, 19.308], [3.268, 1.341, 17.469], [10.195, 8.242, 18.896], [8.607, 9.454, 21.095], [6.747, 5.38, 15.768], [1.597, 6.733, 21.287], [10.348, 10.869, 21.581], [1.599, 9.454, 21.094], [1.548, 3.942, 19.033], [1.592, 5.263, 17.498], [10.351, 9.501, 23.057], [3.347, 9.503, 23.051], [8.597, 2.958, 22.673], [3.345, 4.255, 23.043], [5.172, 2.109, 17.637], [6.565, 6.369, 17.393], [10.346, 4.254, 23.048], [5.096, 1.484, 21.284], [1.693, 7.843, 17.456], [6.463, 10.155, 17.006], [6.82, 10.657, 19.414], [3.39, 10.686, 19.381], [5.166, 9.346, 18.681], [3.327, 6.639, 17.975], [5.099, 6.737, 21.28], [8.04, 3.406, 17.103], [6.844, 4.254, 23.038], [3.217, 5.353, 19.524], [3.345, 10.871, 21.577], [7.204, 1.487, 17.494], [3.352, 7.06, 23.096], [6.813, 5.318, 19.294], [8.599, 1.481, 21.288], [10.359, 5.293, 19.426], [2.574, 2.642, 16.033], [3.873, 9.996, 17.081], [3.346, 1.814, 23.099], [8.338, 1.733, 15.494], [1.595, 1.482, 21.29], [5.094, 4.211, 21.084], [6.846, 10.872, 21.576], [7.024, 2.786, 19.227], [6.848, 7.061, 23.095], [0.182, 9.172, 14.175], [8.603, 4.205, 21.086], [8.599, 6.734, 21.284], [10.53, 6.594, 17.838], [5.142, 3.706, 18.979], [5.095, 2.96, 22.668], [5.1, 8.207, 22.674], [10.348, 7.059, 23.1], [10.348, 5.62, 21.572], [10.521, 2.572, 18.707], [1.599, 8.206, 22.679], [4.869, 5.147, 17.619], [6.85, 9.503, 23.048], [3.169, 2.825, 18.942], [5.098, 9.459, 21.092], [6.844, 1.814, 23.097], [1.723, 9.376, 18.905], [2.136, 9.862, 13.166], [9.383, 8.917, 14.483], [8.658, 0.831, 14.558], [2.145, 3.409, 15.1], [1.292, 4.527, 12.178], [1.234, 11.135, 17.729], [8.532, 9.946, 14.819], [5.26, 2.204, 12.653], [9.12, 4.926, 14.256], [7.119, 8.132, 18.657], [8.972, 7.606, 14.616], [9.122, 11.148, 17.924], [0.99, 9.147, 13.076], [5.622, 7.737, 14.938], [10.468, 1.11, 18.427], [9.078, 1.255, 13.341], [1.641, 4.291, 14.334], [5.321, 1.932, 14.005], [8.7, 5.943, 17.544], [5.266, 9.678, 15.416]]}, "run_times": ["melt and quench of 2 cells with the learned potential PET-MAD, 64 runs (164 atoms): 2,029 to 5,369 s each on 4 vCPUs (AMD EPYC, Intel Xeon).", "r²SCAN relaxation, 127 runs (164 atoms): 110 to 740 s each on 16 vCPUs (AMD EPYC, Intel Xeon).", "HSE06 single point, 4 runs (164 atoms): 589 to 679 s each on 16 vCPUs (AMD EPYC)."]}